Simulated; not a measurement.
{"formula": "Fr2KNiF6", "space_group": "I4/mmm", "property": "band gap", "method": {"name": "HSE06, without phonons or spin–orbit coupling, but for the values that name the coupling", "program": "dft", "known_error": "In our tests on 44 magnetic insulators of 3d metals, HSE06 missed the measured gap, mostly an edge of absorption, by 0.7 eV on average, and was usually too wide."}, "notes": ["The least direct gap is taken within one spin.", "Excitations within a partly filled d shell can absorb light far below this gap.", "That is with the moments along c, and is only an estimate, since a magnet's band edges may be other states in the two methods.", "Coordinates of k are in the reciprocal axes of the conventional cell.", "The remaining notes are on the crystal's structure and ground state.", "Nearly all the compounds of Fr from which the hull is built are copies of like elements' compounds, so a missing competing phase is likelier than usual.", "r²SCAN+U can choose the wrong magnetic order, or give one to a crystal that really has none."], "caution": "The crystal's structure or ground state is in some doubt; see the notes after the results.", "structure": {"cell": {"a": 6.317, "c": 9.251}, "sites": [["Fr", "4d", 0, 0.5, 0.25], ["K", "2a", 0, 0, 0], ["Ni", "2b", 0, 0, 0.5], ["F", "4e", 0, 0, 0.2813], ["F", "8h", 0.2952, 0.2952, 0]], "relaxed_in": "r²SCAN+U (U = 2.4 eV on Ni)", "starting_structure": "a guess, made by putting other elements into another crystal's structure, with its cell estimated from like compounds, by learned potentials and a fit to DFT's volumes"}, "values": {"band_gap_eV": 3.1, "gap_type": "indirect", "valence_top_at": "zone-boundary point k = (0.5, 0, 0.5)", "conduction_bottom_at": "zone-boundary point k = (0.5, 0.5, 0)", "least_direct_gap_eV": 3.13, "least_direct_gap_at": "zone-boundary point k = (0.5, 0.5, 0.5)", "band_gap_with_spin_orbit_eV": 3.1, "sizes_of_the_largest_moments_within_atomic_spheres_μB": {"Ni": 0.85}}, "ground_state": {"method": "r²SCAN+U", "program": "dft", "energy_above_hull_meV_per_atom": 0, "band_gap_eV": 1.22, "band_gap_with_spin_orbit_eV": 1.22, "magnetic_order": "ferromagnetic", "kind_of_order_is_decided_in_this_method": false}, "notes_on_the_results": {"notes": ["Both edges belong to the majority spin.", "Spin–orbit coupling doesn't change the gap in r²SCAN+U on this structure, and so is taken not to change HSE06's.", "The remaining notes are on the crystal's structure and ground state.", "The magnetic order is undecided, since the lowest states are too close to rank with confidence."]}, "run_times": {"this_property": ["HSE06 single point with band energies (10 atoms, 75 k-points, bands at 5 k-points, spin-polarised): 35 s on 32 vCPUs (Intel Xeon)."]}}